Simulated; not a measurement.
{"formula": "MgCd3S4", "space_group": "P-43m", "property": "point defect", "of": {"defect": "Al on Mg's site"}, "method": {"name": "HSE06 supercell at one k-point, with the atoms held where r²SCAN+rVV10 left them after a search in PBEsol, and corrected for its size", "program": "VASP 6.6.1, with our DFT code for the band gap and the permittivities, and pydefect 0.10.1 for the correction", "known_error": "Twenty donors' levels were 0.13 eV from measured ones on average, but the eight deeper than 0.1 eV were 0.3 off and the worst 1.2."}, "notes": ["Charges from +1 to −1 were calculated, in a supercell of 48 atoms whose images lie 10.0 Å apart. There, at one mean-value k-point, away from Γ, VASP relaxed eleven defect structures with PBEsol, and then, with r²SCAN+rVV10, the best at each charge that the defect held. A relaxation stops, often at its first step in the second functional, once it is predicted to gain under 4 meV more in the first or 8 meV in the second, and that gain is counted. One that runs out of steps may have up to 50 meV left. The size correction (after Kumagai and Oba) uses a static permittivity of 8.1.", "Only the nearest neighbours are listed, so longer bonds may be left out.", "The remaining notes are on the crystal's structure and ground state.", "The gap in r²SCAN+rVV10 is typically 20 to 30% too narrow, by our tests."], "caution": "Some of these results are doubtful; see the notes after them.", "values": {"host_band_gap_eV": 2.7, "stable_charges": [1, 0], "transition_levels": [{"charges": "+1/0", "above_valence_band_eV": 2.65, "below_conduction_band_eV": 0.04, "kind": "shallow donor"}]}, "structure": {"cell": {"a": 5.798}, "sites": [["Mg", "1a", 0, 0, 0], ["Cd", "3c", 0, 0.5, 0.5], ["S", "4e", 0.2435, 0.2435, 0.2435]], "relaxed_in": "r²SCAN+rVV10", "starting_structure": "a calculated one from the Alexandria database"}, "ground_state": {"method": "r²SCAN+rVV10", "program": "our DFT code", "energy_above_hull_meV_per_atom": 17, "magnetic_order": "none"}, "notes_on_the_results": {"notes": ["VASP then ran HSE06 on two of the defect's structures and on the perfect cell, with the atoms held. Those are the states that were stable in r²SCAN or might become so, and the hybrid hasn't tested any other charge. The valence-band top is the perfect cell's highest level, moved by r²SCAN's step from its k-point to the true top, and the gap of 2.7 eV is HSE06's by our DFT code.", "As the Fermi level rises through the gap, the defect's charge goes from +1 to 0. (+1/0) is shallow: no deeper state of its electron was found, and a hydrogen-like model with a calculated band mass of 0.2 free-electron masses binds it by roughly 0.042 eV. No negative state was found to be stable in the gap.", "Counting from the valence-band top, the study from r²SCAN+rVV10's energies, in the same gap, has (+1/0) shallow, about 0.042 eV from the conduction-band bottom by a hydrogen-like model.", "At a charge of +1, it has 4 S at 2.28 Å, where Mg had 4 S at 2.45 Å.", "A shallow level's depth isn't the hybrid's own, since the model takes its mass and permittivity from the study in r²SCAN. HSE06 often makes so wide a gap too narrow, by a few tenths of an eV or, in the widest, by over 2 eV, so levels may lie further from one edge or both than is given, and one just inside the true gap may be missed."]}, "run_times": {"this_property": ["Our DFT code, r²SCAN single point, 2 runs (8 atoms): 6 s (54 k-points) and 8 s (256 k-points) on 4 vCPUs (AMD EPYC).", "Our DFT code, r²SCAN single point with band energies, 3 runs (8 atoms): from 7 s (54 k-points, bands at 2 k-points) to 9 s (54 k-points, bands at 19 k-points) on 4 vCPUs (AMD EPYC), summing to 24 s.", "Our DFT code, HSE06 single point (8 atoms, 54 k-points): 14 s on 16 vCPUs (AMD EPYC).", "Our DFT code, r²SCAN DFPT Γ-point phonons, permittivity and Born charges with their ground state (8 atoms, 5×5×5 k-mesh, further k-points of its own for the field's response): 25 s on 16 vCPUs (AMD EPYC).", "pydefect, finite-size charge corrections, 11 runs: 2 to 3 s each on 4 vCPUs (AMD EPYC), summing to 24 s.", "Its runs, timed or not, include those on the perfect crystal, and the semilocal search for the defect's structures."]}}